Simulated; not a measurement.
{"formula": "Mg4MnB10", "space_group": "P6/mmm", "property": "altermagnetism and spin splitting", "method": {"name": "r²SCAN", "program": "dft", "known_error": "Its classing of a given order agreed with a second analysis for all 137 antiferromagnets in our tests, so it is as sure as the calculated order and structure."}, "notes": ["These values belong to the calculated collinear order, which may well not be the real one, and another order would have others.", "The remaining notes are on the crystal's structure and ground state.", "r²SCAN can give a metal moments that are too large, or that the real one lacks, and can choose the wrong order."], "caution": "The crystal's structure or ground state is in some doubt; see the notes after the results.", "structure": {"cell": {"a": 3.05, "c": 17.184}, "sites": [["Mg", "2e", 0, 0, 0.1941], ["Mg", "2e", 0, 0, 0.3978], ["Mn", "1a", 0, 0, 0], ["B", "2d", "1/3", "2/3", 0.5], ["B", "4h", "1/3", "2/3", 0.0896], ["B", "4h", "1/3", "2/3", 0.2951]], "relaxed_in": "r²SCAN", "starting_structure": "a calculated one, made by putting other elements into a structure from the Materials Project or the Crystallography Open Database and relaxing it with the learned potential PET-OMat"}, "values": {"is_altermagnet": false, "largest_spin_moment_within_a_sphere_μB": 3.12}, "ground_state": {"method": "r²SCAN", "program": "dft", "energy_above_hull_meV_per_atom": 26, "magnetic_order": "antiferromagnetic", "kind_of_order_is_decided_in_this_method": false}, "notes_on_the_results": {"notes": ["In the calculated order, spins are parallel out to 16.98 Å, and opposed in all of the Mn–Mn pairs at 17.18 Å and in all at 17.45 Å. The real crystal's pattern can be another.", "It isn't an altermagnet, since a translation takes one spin's atoms to the other's, which makes the two spins' bands the same at every k-point. None of the orders that were searched is one.", "The remaining notes are on the crystal's structure and ground state.", "The magnetic order is undecided, since the lowest states are too close to rank with confidence."]}}